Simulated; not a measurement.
{"formula": "Yb3SnO", "space_group": "Pm-3m", "property": "optical response and colour of a metal", "method": {"name": "r²SCAN", "program": "dft", "known_error": "In our tests on 21 metals, its reflectance near 633 nm missed the measured one by 4 percentage points in the median, but by 19 to 28 in copper, TiN and AuAl₂, and in an earlier test by 38 in VN."}, "notes": ["The spectrum is that of independent particles, without local fields or spin–orbit coupling. The free electrons' damping isn't calculated, but taken as 0.1 eV. The transitions between bands are smeared by 0.1 eV, and their lifetimes, which would smooth peaks and dips, are left out.", "A reflectance is a flat surface's at normal incidence, and the colour is that of its mirror reflection in daylight. They and ε are means over polarisations. The film is free-standing and has that mean ε, and the sunlight is AM1.5G. The sphere is far smaller than the wavelength, and a value for a range is a mean over photon energy. The dip is the lowest clear local minimum from 390 to 750 nm, and its place is only rough.", "Correlation, which makes the electrons of a narrow f band heavier, is left out, so the real plasma energies are probably lower. r²SCAN misplaces the f levels of Yb, so the transitions from or to them are unreliable.", "The lowest plasmon is taken as the first energy at which ε₁ rises through zero with an ε₂ under 2, or under 5 if that zero is sharp. The strongest peak of energy loss can lie far higher. Over 8 eV ε₁ often grazes zero, so the plasmon can be many eV wide, and another zero could have counted. Its energy hasn't been tested against measurement.", "The remaining notes are on the crystal's structure and ground state.", "r²SCAN binds trivalent Yb too weakly, by about 0.6 eV for each Yb atom beyond its usual error, and divalent YbCl₂ by 0.4, in our tests against measurement."], "caution": "The crystal's structure or ground state is in some doubt; see the notes after the results.", "structure": {"cell": {"a": 4.758}, "sites": [["Yb", "3c", 0, 0.5, 0.5], ["Sn", "1a", 0, 0, 0], ["O", "1b", 0.5, 0.5, 0.5]], "relaxed_in": "r²SCAN", "starting_structure": "a measured one from the Crystallography Open Database"}, "values": {"unscreened_plasma_energy_of_free_electrons_eV": 0.93, "lowest_plasmon_eV": 9.74, "interband_onset_eV": null, "reflectance_percent": {"450 nm": 42, "550 nm": 38, "633 nm": 38, "650 nm": 39}, "permittivity_at_633_nm": {"ε1": 5.3, "ε2": 11}, "dip_in_reflectance": {"wavelength_nm": 580, "reflectance_percent": 38}, "interband_ε2": {"0.5 eV": 21, "0.75 eV": 19, "1 eV": 16, "1.25 eV": 17, "1.5 eV": 17, "2 eV": 11, "3 eV": 11, "5 eV": 7.6}, "colour_CIELAB": {"L*": 68, "a*": 1, "b*": -4, "C*": 4}, "sunlight_absorbed_by_an_opaque_piece_percent": 57, "daylight_through_a_10_nm_film_percent": 37, "absorption_of_a_small_sphere_in_water_um2_per_um3": {"400 to 700 nm": 15, "700 to 1350 nm": 5.9}, "mean_interband_ε2_from_800_to_2500_nm": 18}, "ground_state": {"method": "r²SCAN", "program": "dft", "energy_above_hull_meV_per_atom": 0, "magnetic_order": "none"}, "notes_on_the_results": {"notes": ["The mean ε₁ first rises through zero at 4.63 eV, but with an ε₂ of 5.5 that is too damped to count as a plasmon. The lowest zero that is sharp, or has little loss, is the plasmon at 9.74 eV.", "Up to 8 eV, the mean ε₂ of the transitions between bands has a local peak of 8.4 at 4.9 eV. It is already over 1 at 0.3 eV, the lowest energy that is looked at, so no onset is given. A clear window, in which it stays under 1 just above the plasmon, is looked for only where the plasmon lies under 5 eV.", "Between 0.5 and 5 eV, a small sphere of it in water absorbs with its most prominent peak at 4.51 eV, where its cross-section for each volume is 67 μm² per μm³ and ε is −0.86 + 6.0i. The sphere's plasmon needs ε₁ near −3.5 and a small ε₂.", "The remaining notes are on the crystal's structure and ground state.", "r²SCAN puts ytterbium's filled 4f states too high, which often closes a gap. In that functional the crystal's electrons nearly fill whole bands, so the real one may well be a semiconductor.", "Spin–orbit coupling takes the ground state's density of states at the Fermi level from 0.39 to 8.24 per eV per atom. So large a change may come from a sharp peak, and is then unreliable."]}, "run_times": {"this_property": ["r²SCAN single point with independent-particle optics (5 atoms, 9×9×9 k-mesh, 47 empty bands): 5.5 min on 4 vCPUs (AMD EPYC)."]}}